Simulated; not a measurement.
{"material": "amorphous SiO₂/largely crystalline HfO₂ with an oxide layer of 75% Y and 25% La", "family": "dipole layers between amorphous silica and largely crystalline hafnia", "design": {"dopant": "Y", "codopant": "La", "share": 25}, "added_cations_1e14_per_cm2": {"La": 1.81, "Y": 5.44}, "method": "Learned potentials made this structure. NEP89 quenched the two films, and PET-MAD relaxed them, and then, with every mass set to 25 u, melted the middle of the stack at 5000 K, held it at 3200 K for 4.5 ps, cooled it to 1400 K in 9 ps and then to 100 K, and relaxed it. r²SCAN at 500 eV (PAW, Γ point, dipole correction) then relaxed it for up to 12 steps, towards 0.12 eV/Å. Atoms tagged 0 stayed where the potentials put them, and those tagged 2 moved as one body. The undoped stacks' and crystalline oxides' values were calculated beforehand in the DFT code, with the same PAW files. A threshold shift is the vacuum step of a blank, which is the same stack with a layer of HfO₂, less this stack's.", "check_against_measurements": "This method missed its check: for six elements, differences between mean shifts were 0.32 V off, where 0.25 was allowed and predicting no change gives 0.44. That supports a large change's direction, and not its size. The other quantities are unchecked. Measured with Y alone, in other stacks: −0.14 V for 0.1 nm of its oxide, and −0.22 V for 0.7 nm (Zheng et al., IEEE Transactions on Electron Devices, 2022).", "limits": "There is no silicon channel, gate metal or fixed charge, and the layer was put at the interface by hand. The potentials have no explicit long-range electrostatics. PET-MAD's energies favour large dipoles more than r²SCAN's do, so it probably exaggerates differences between layers. The slab's free faces can set its gap. The melt's height is fixed by an assumed volume for each oxide, which the added thickness mostly repeats.", "note": "This is one small glass. Its step scatters from glass to glass by 0.6 to 1.2 V, depending on the layer, so only the mean of many is a prediction. A state's shares are as the DFT code divides it among the atoms, and another division would give other shares.", "zero_of_the_shifts": "The blank only adds HfO₂ to HfO₂, which should shift nothing, yet its vacuum step lies 0.26 ± 0.05 V from that of the stack with no layer, for an unknown cause. So the zero of these shifts is unsure by about that much, and those from the blank were mostly more negative than the measured ones.", "threshold_shift_of_all_cells_V": {"mean": -0.357, "standard_error": 0.072, "cells": 128, "mean_from_the_stack_with_no_layer": -0.092}, "r2SCAN": {"vacuum_step_hafnia_less_silica_eV": -3.1, "slab_gap_eV": 2.87, "highest_filled_state_shares": {"O": 0.95, "Si": 0.03, "Hf": 0.0, "La": 0.02, "Y": 0.0}, "lowest_empty_state_shares": {"O": 0.4, "Si": 0.0, "Hf": 0.59, "La": 0.0, "Y": 0.0}, "threshold_shift_V": 1.511, "largest_force_left_eV_per_angstrom": 0.094, "dopants": {"La": {"effective_coordination_number": 4.15, "oxygen_bond_angstrom": 2.312, "share_of_its_oxygens_on_Si": 0.6, "share_of_its_oxygens_on_Hf": 0.4}, "Y": {"effective_coordination_number": 5.3, "oxygen_bond_angstrom": 2.276, "share_of_its_oxygens_on_Si": 0.41, "share_of_its_oxygens_on_Hf": 0.67}}, "Si_O_Si_bridges": 40, "oxygens_on_one_Si": 16, "O_O_bonds": 0}, "structure_from_the_learned_potentials": {"cell_angstrom": [10.5, 10.5, 29.0], "elements": "O Si O O Si O O O O O O O Si Si O O Si Si O O Si O O O O O O Si Si O Si Si O Si Si Si O Si O O O Si Si O O O O O Si Si O O Si Si O O O O O O Si O O O O Si O O O O Si O O O O Hf O O Hf O O O O O O O Hf O O O O O O Hf O O O O Hf O O O Hf Hf O O Hf Hf O O O O O O O O Hf O Hf O Hf Hf O Hf O Hf O Hf O Hf Hf O Hf O O Hf O Hf Hf O O Hf O Hf O O O La La O Y Y O O O O O Y Y Y Y O O O", "tags": "11101010001001110000010010011111101100010101111100010010000101001011001012222211221111222121212211221211112221111112122212222121211121212221121111111111111111111111", "positions_angstrom": [[10.147, 3.931, 9.706], [2.246, 6.69, 11.166], [8.115, 0.983, 9.342], [10.174, 3.996, 5.151], [8.309, 9.253, 12.828], [6.128, 1.006, 5.629], [5.788, 0.629, 16.127], [4.032, 7.667, 8.252], [0.287, 7.834, 7.467], [8.171, 8.088, 7.816], [3.648, 7.187, 11.891], [9.475, 1.37, 5.542], [5.433, 10.312, 6.523], [3.1, 4.116, 9.484], [9.615, 9.151, 9.798], [10.459, 1.254, 10.335], [9.619, 8.668, 8.216], [2.504, 10.096, 6.785], [2.319, 4.42, 5.529], [2.261, 8.677, 5.982], [0.765, 8.012, 5.922], [7.061, 6.874, 9.947], [1.303, 0.606, 6.412], [10.314, 9.224, 5.312], [7.541, 7.996, 12.217], [5.412, 8.695, 6.206], [7.575, 3.194, 5.453], [10.309, 2.22, 15.383], [3.758, 8.852, 12.036], [0.6, 3.185, 12.002], [7.559, 6.531, 11.466], [1.627, 2.705, 13.246], [2.022, 2.858, 9.68], [4.936, 7.294, 6.948], [6.483, 5.004, 13.656], [0.56, 2.772, 10.388], [6.409, 2.52, 7.755], [6.594, 1.3, 8.816], [6.242, 6.45, 7.395], [4.429, 3.882, 10.303], [8.523, 5.543, 8.375], [9.198, 0.209, 10.258], [10.264, 0.127, 6.196], [5.741, 1.404, 10.13], [9.257, 3.317, 14.889], [0.728, 6.479, 15.056], [6.388, 5.576, 12.142], [4.916, 9.423, 12.982], [9.132, 2.937, 5.859], [0.816, 5.0, 5.783], [6.099, 10.469, 8.006], [1.974, 7.807, 9.991], [6.217, 2.586, 6.13], [9.75, 4.507, 8.248], [2.311, 5.329, 10.29], [9.269, 3.171, 7.463], [0.504, 5.069, 7.381], [4.152, 6.164, 6.072], [0.719, 6.55, 5.219], [4.005, 9.329, 10.481], [3.755, 4.588, 6.302], [2.953, 2.037, 12.756], [2.544, 9.824, 8.377], [3.454, 4.271, 7.866], [1.194, 6.679, 12.432], [7.463, 6.754, 8.388], [7.924, 5.474, 14.301], [8.577, 10.456, 11.772], [3.888, 0.28, 6.382], [4.923, 3.544, 5.804], [3.173, 8.638, 9.269], [9.679, 10.195, 7.659], [0.759, 2.172, 19.248], [2.755, 2.405, 21.829], [0.029, 2.397, 22.024], [4.159, 7.646, 22.319], [2.787, 0.648, 23.78], [8.039, 0.648, 23.78], [9.1, 9.371, 15.576], [3.637, 0.718, 20.114], [0.023, 5.893, 22.028], [8.033, 4.147, 23.795], [8.967, 4.134, 20.139], [6.883, 0.341, 19.347], [6.447, 5.66, 18.617], [1.54, 7.635, 19.11], [9.406, 4.144, 22.32], [2.783, 4.145, 23.79], [0.348, 0.642, 23.839], [0.553, 9.068, 15.803], [2.746, 5.891, 21.832], [1.367, 5.329, 17.664], [7.996, 5.891, 21.834], [8.118, 6.033, 19.707], [8.006, 2.407, 21.834], [0.03, 9.391, 22.02], [5.875, 7.723, 16.605], [3.916, 7.524, 20.164], [1.497, 2.396, 23.412], [8.036, 7.644, 23.785], [1.315, 4.355, 19.978], [5.594, 7.651, 23.849], [1.321, 8.242, 14.018], [10.364, 0.844, 18.002], [9.729, 8.851, 13.599], [8.886, 2.466, 18.103], [4.159, 4.148, 22.319], [6.748, 2.399, 23.416], [5.275, 9.396, 22.027], [6.1, 2.761, 19.279], [9.326, 0.615, 20.137], [6.851, 7.908, 19.524], [9.296, 7.611, 20.17], [3.909, 4.226, 20.128], [3.116, 7.903, 14.988], [0.344, 7.645, 23.844], [5.096, 4.105, 18.263], [5.599, 0.648, 23.842], [9.411, 7.642, 22.316], [5.592, 4.147, 23.848], [8.24, 9.374, 19.648], [4.165, 0.649, 22.315], [2.784, 7.644, 23.787], [6.743, 5.896, 23.419], [5.28, 2.4, 22.026], [7.888, 2.167, 19.762], [5.272, 5.899, 22.033], [2.681, 9.291, 19.617], [2.753, 9.395, 21.831], [2.5, 5.908, 19.526], [10.496, 3.975, 18.428], [9.16, 9.64, 17.864], [1.496, 9.392, 23.412], [4.181, 9.273, 18.229], [8.005, 9.395, 21.832], [2.618, 2.558, 19.771], [0.342, 4.143, 23.846], [9.416, 0.644, 22.314], [6.746, 9.396, 23.414], [0.579, 2.561, 16.788], [1.449, 10.289, 18.483], [1.492, 5.891, 23.416], [6.247, 3.807, 16.648], [5.207, 7.505, 18.459], [5.37, 5.63, 14.674], [0.772, 1.672, 14.216], [3.681, 2.617, 18.026], [3.013, 5.638, 15.341], [4.968, 2.406, 11.837], [1.724, 4.106, 14.077], [5.18, 9.202, 15.047], [7.184, 2.292, 15.438], [6.394, 3.353, 13.687], [2.312, 9.297, 12.666], [9.181, 5.612, 18.013], [3.931, 5.884, 17.96], [8.97, 5.831, 11.695], [10.123, 5.196, 13.393], [7.236, 5.983, 16.283], [5.086, 0.81, 18.205], [0.225, 7.203, 17.175], [7.515, 9.753, 14.217], [8.718, 7.584, 16.236], [9.352, 0.947, 15.924]]}, "structure_after_r2SCAN": {"cell_angstrom": [10.5, 10.5, 29.0], "elements": "O Si O O Si O O O O O O O Si Si O O Si Si O O Si O O O O O O Si Si O Si Si O Si Si Si O Si O O O Si Si O O O O O Si Si O O Si Si O O O O O O Si O O O O Si O O O O Si O O O O Hf O O Hf O O O O O O O Hf O O O O O O Hf O O O O Hf O O O Hf Hf O O Hf Hf O O O O O O O O Hf O Hf O Hf Hf O Hf O Hf O Hf O Hf Hf O Hf O O Hf O Hf Hf O O Hf O Hf O O O La La O Y Y O O O O O Y Y Y Y O O O", "tags": "11101010001001110000010010011111101100010101111100010010000101001011001012222211221111222121212211221211112221111112122212222121211121212221121111111111111111111111", "positions_angstrom": [[10.178, 3.927, 9.696], [2.282, 6.704, 11.107], [8.126, 1.017, 9.313], [10.174, 3.996, 5.151], [8.373, 9.311, 12.745], [6.128, 1.006, 5.629], [5.898, 0.702, 15.995], [4.032, 7.667, 8.252], [0.287, 7.834, 7.467], [8.171, 8.088, 7.816], [3.696, 7.159, 11.84], [9.475, 1.37, 5.542], [5.433, 10.312, 6.523], [3.114, 4.144, 9.46], [9.628, 9.16, 9.795], [10.509, 1.256, 10.262], [9.619, 8.668, 8.216], [2.504, 10.096, 6.785], [2.319, 4.42, 5.529], [2.261, 8.677, 5.982], [0.765, 8.012, 5.922], [7.053, 6.93, 9.931], [1.303, 0.606, 6.412], [10.314, 9.224, 5.312], [7.607, 8.029, 12.196], [5.412, 8.695, 6.206], [7.575, 3.194, 5.453], [10.428, 2.283, 15.245], [3.863, 8.823, 11.967], [0.678, 3.178, 11.942], [7.612, 6.585, 11.411], [1.73, 2.746, 13.164], [2.082, 2.855, 9.657], [4.936, 7.294, 6.948], [6.594, 5.058, 13.59], [0.611, 2.765, 10.33], [6.409, 2.52, 7.755], [6.594, 1.3, 8.816], [6.242, 6.45, 7.395], [4.461, 4.013, 10.276], [8.523, 5.543, 8.375], [9.231, 0.238, 10.186], [10.264, 0.127, 6.196], [5.726, 1.376, 10.121], [9.372, 3.362, 14.733], [0.793, 6.546, 14.949], [6.454, 5.612, 12.084], [5.043, 9.341, 12.912], [9.132, 2.937, 5.859], [0.816, 5.0, 5.783], [6.099, 10.469, 8.006], [1.992, 7.842, 9.979], [6.217, 2.586, 6.13], [9.75, 4.507, 8.248], [2.285, 5.338, 10.253], [9.269, 3.171, 7.463], [0.504, 5.069, 7.381], [4.152, 6.164, 6.072], [0.719, 6.55, 5.219], [4.093, 9.298, 10.426], [3.755, 4.588, 6.302], [3.108, 2.138, 12.745], [2.544, 9.824, 8.377], [3.454, 4.271, 7.866], [1.239, 6.73, 12.376], [7.463, 6.754, 8.388], [8.045, 5.536, 14.192], [8.62, 10.522, 11.711], [3.888, 0.28, 6.382], [4.923, 3.544, 5.804], [3.196, 8.65, 9.242], [9.679, 10.195, 7.659], [0.876, 2.259, 19.089], [2.863, 2.496, 21.636], [0.137, 2.488, 21.831], [4.267, 7.737, 22.126], [2.895, 0.739, 23.587], [8.147, 0.74, 23.588], [9.186, 9.451, 15.457], [3.762, 0.806, 19.943], [0.131, 5.984, 21.835], [8.141, 4.238, 23.602], [9.092, 4.221, 19.972], [7.007, 0.433, 19.151], [6.555, 5.735, 18.482], [1.675, 7.722, 18.948], [9.514, 4.234, 22.126], [2.891, 4.236, 23.597], [0.456, 0.733, 23.646], [0.642, 9.16, 15.68], [2.855, 5.982, 21.639], [1.5, 5.412, 17.519], [8.104, 5.982, 21.641], [8.247, 6.124, 19.52], [8.114, 2.498, 21.641], [0.138, 9.482, 21.827], [6.013, 7.799, 16.458], [4.046, 7.607, 19.989], [1.605, 2.487, 23.219], [8.144, 7.735, 23.592], [1.436, 4.435, 19.815], [5.703, 7.742, 23.656], [1.376, 8.306, 13.898], [10.489, 0.92, 17.851], [9.808, 8.906, 13.491], [8.991, 2.562, 17.925], [4.267, 4.238, 22.126], [6.856, 2.49, 23.223], [5.384, 9.487, 21.834], [6.197, 2.842, 19.134], [9.445, 0.707, 19.957], [6.989, 7.991, 19.32], [9.419, 7.705, 19.993], [4.025, 4.315, 19.949], [3.17, 7.96, 14.925], [0.453, 7.736, 23.651], [5.227, 4.176, 18.073], [5.707, 0.738, 23.649], [9.519, 7.733, 22.123], [5.7, 4.238, 23.655], [8.35, 9.464, 19.462], [4.273, 0.74, 22.122], [2.892, 7.735, 23.594], [6.851, 5.988, 23.226], [5.388, 2.491, 21.833], [7.994, 2.259, 19.57], [5.38, 5.99, 21.84], [2.814, 9.372, 19.421], [2.862, 9.486, 21.638], [2.62, 5.984, 19.329], [10.618, 4.056, 18.258], [9.278, 9.727, 17.709], [1.604, 9.483, 23.218], [4.309, 9.352, 18.047], [8.114, 9.486, 21.639], [2.739, 2.647, 19.578], [0.45, 4.234, 23.652], [9.524, 0.735, 22.121], [6.854, 9.487, 23.22], [0.699, 2.649, 16.644], [1.59, 10.383, 18.306], [1.6, 5.982, 23.223], [6.418, 3.846, 16.53], [5.331, 7.571, 18.28], [5.499, 5.676, 14.623], [0.904, 1.681, 14.124], [3.79, 2.711, 17.838], [3.096, 5.694, 15.19], [5.09, 2.564, 11.754], [1.774, 4.146, 13.998], [5.202, 9.256, 14.968], [7.32, 2.32, 15.301], [6.524, 3.413, 13.61], [2.435, 9.331, 12.594], [9.304, 5.684, 17.848], [4.065, 5.956, 17.775], [9.028, 5.881, 11.59], [10.2, 5.233, 13.264], [7.382, 6.057, 16.155], [5.196, 0.906, 18.027], [0.348, 7.302, 17.012], [7.616, 9.856, 14.131], [8.821, 7.672, 16.142], [9.476, 1.023, 15.811]]}, "run_times": ["melt and quench of 2 cells with the learned potential PET-MAD, 64 runs (164 atoms): 2,254 to 5,238 s each on 4 vCPUs (AMD EPYC, Intel Xeon).", "r²SCAN relaxation, 128 runs (164 atoms): 128 to 759 s each on 16 vCPUs (AMD EPYC, Intel Xeon).", "HSE06 single point, 4 runs (164 atoms): 476 to 512 s each on 16 vCPUs (AMD EPYC)."]}